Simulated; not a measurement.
{"material": "amorphous SiO₂/largely crystalline HfO₂ with an oxide layer of 75% Ra and 25% Ta", "family": "dipole layers between amorphous silica and largely crystalline hafnia", "design": {"dopant": "Ra", "codopant": "Ta", "share": 25}, "added_cations_1e14_per_cm2": {"Ra": 5.44, "Ta": 1.81}, "method": "Learned potentials made this structure. NEP89 quenched the two films, and PET-MAD relaxed them, and then, with every mass set to 25 u, melted the middle of the stack at 5000 K, held it at 3200 K for 4.5 ps, cooled it to 1400 K in 9 ps and then to 100 K, and relaxed it. r²SCAN at 500 eV (PAW, Γ point, dipole correction) then relaxed it for up to 12 steps, towards 0.12 eV/Å. Atoms tagged 0 stayed where the potentials put them, and those tagged 2 moved as one body. The undoped stacks' and crystalline oxides' values were calculated beforehand in the DFT code, with the same PAW files. A threshold shift is the vacuum step of a blank, which is the same stack with a layer of HfO₂, less this stack's.", "check_against_measurements": "This method missed its check: for six elements, differences between mean shifts were 0.32 V off, where 0.25 was allowed and predicting no change gives 0.44. That supports a large change's direction, and not its size. The other quantities are unchecked. No measured shift was compared for Ra.", "limits": "There is no silicon channel, gate metal or fixed charge, and the layer was put at the interface by hand. The potentials have no explicit long-range electrostatics. PET-MAD's energies favour large dipoles more than r²SCAN's do, so it probably exaggerates differences between layers. The slab's free faces can set its gap. The melt's height is fixed by an assumed volume for each oxide, which the added thickness mostly repeats.", "note": "This is one small glass. Its step scatters from glass to glass by 0.6 to 1.2 V, depending on the layer, so only the mean of many is a prediction. A state's shares are as the DFT code divides it among the atoms, and another division would give other shares.", "zero_of_the_shifts": "The blank only adds HfO₂ to HfO₂, which should shift nothing, yet its vacuum step lies 0.26 ± 0.05 V from that of the stack with no layer, for an unknown cause. So the zero of these shifts is unsure by about that much, and those from the blank were mostly more negative than the measured ones.", "threshold_shift_of_all_cells_V": {"mean": -0.951, "standard_error": 0.089, "cells": 128, "mean_from_the_stack_with_no_layer": -0.686}, "r2SCAN": {"vacuum_step_hafnia_less_silica_eV": 0.169, "slab_gap_eV": 3.379, "highest_filled_state_shares": {"O": 0.95, "Si": 0.0, "Hf": 0.03, "Ra": 0.02, "Ta": 0.0}, "lowest_empty_state_shares": {"O": 0.38, "Si": 0.03, "Hf": 0.01, "Ra": 0.01, "Ta": 0.56}, "threshold_shift_V": -1.96, "largest_force_left_eV_per_angstrom": 0.135, "dopants": {"Ra": {"effective_coordination_number": 5.89, "oxygen_bond_angstrom": 2.814, "share_of_its_oxygens_on_Si": 0.31, "share_of_its_oxygens_on_Hf": 0.62}, "Ta": {"effective_coordination_number": 4.48, "oxygen_bond_angstrom": 1.934, "share_of_its_oxygens_on_Si": 0.45, "share_of_its_oxygens_on_Hf": 0.36}}, "Si_O_Si_bridges": 46, "oxygens_on_one_Si": 5, "O_O_bonds": 0}, "structure_from_the_learned_potentials": {"cell_angstrom": [10.5, 10.5, 30.0], "elements": "O O Si O Si O Si O O O O Si O Si O O Si O O O O O O Si O O O O Si O O O Si Si Si O O Si O O Si O Si O O Si Si O O Si O Si Si O Si Si O O O O O O O O O O O Si O O Si Si Hf O O Hf O Hf Hf O O O O O O Hf O Hf O O O O O Hf Hf O Hf Hf O O Hf Hf O O Hf Hf Hf O O Hf O Hf O O O O O O Hf Hf O O O Hf O Hf O O O O O O O O O O O O Hf O O O Hf Hf O O O Ra Ra O O Ra O O O Ra Ta Ra Ta O O Ra O", "tags": "1110001100010010101011111100111101111010010011000101000010111001101101012222221122122222112122221221112112112121112222121212112111211111211211211111111111111111111", "positions_angstrom": [[9.28, 4.768, 9.68], [3.704, 5.78, 9.847], [1.432, 6.999, 11.317], [10.055, 2.446, 9.0], [4.059, 4.326, 6.05], [10.076, 6.903, 7.842], [4.37, 7.0, 10.68], [7.828, 6.671, 12.383], [9.13, 8.247, 5.963], [6.52, 6.773, 7.805], [8.006, 0.011, 5.895], [5.288, 0.951, 11.523], [5.602, 4.932, 5.984], [1.937, 6.441, 5.742], [1.295, 7.252, 9.749], [5.473, 0.71, 6.632], [1.913, 4.356, 13.153], [7.048, 4.171, 8.037], [0.774, 3.956, 14.161], [9.766, 10.467, 7.748], [8.941, 0.286, 10.176], [5.344, 7.943, 9.753], [4.6, 0.838, 10.085], [3.311, 1.631, 9.487], [3.679, 3.194, 9.725], [2.303, 8.175, 16.131], [3.003, 5.303, 5.204], [2.064, 6.485, 7.367], [8.146, 0.063, 11.541], [6.716, 5.145, 10.457], [1.418, 4.405, 9.231], [3.313, 4.578, 13.983], [3.913, 1.186, 6.476], [8.734, 7.714, 11.484], [7.714, 4.256, 9.526], [4.291, 1.025, 12.776], [1.583, 5.572, 12.09], [9.46, 9.825, 6.258], [5.315, 6.583, 11.939], [7.665, 1.368, 8.089], [1.809, 9.397, 5.999], [8.046, 7.832, 9.973], [6.841, 5.403, 6.981], [6.835, 9.361, 8.008], [8.617, 9.181, 12.231], [0.056, 3.731, 9.81], [6.793, 7.977, 8.864], [0.389, 10.054, 5.474], [3.007, 0.001, 5.767], [7.634, 2.762, 11.857], [3.948, 2.685, 5.758], [3.051, 4.528, 9.048], [1.074, 7.456, 8.202], [0.328, 6.162, 5.437], [9.141, 1.09, 8.764], [9.542, 6.713, 6.315], [2.563, 2.982, 12.397], [3.537, 4.511, 7.53], [7.759, 2.784, 10.243], [8.347, 1.425, 12.455], [10.354, 7.405, 11.733], [3.166, 1.264, 7.922], [1.465, 8.93, 7.562], [0.306, 3.133, 11.31], [2.993, 7.653, 11.486], [2.218, 7.992, 5.237], [0.78, 0.912, 12.837], [6.645, 5.465, 12.084], [8.254, 5.712, 6.202], [2.006, 1.293, 10.396], [6.946, 0.243, 7.138], [1.346, 1.904, 11.781], [9.858, 8.934, 24.359], [2.855, 2.436, 22.79], [8.104, 4.84, 24.786], [8.107, 1.026, 23.27], [9.853, 2.438, 22.787], [4.606, 1.026, 23.274], [6.348, 2.487, 20.672], [4.543, 8.932, 20.874], [2.855, 7.684, 22.774], [1.106, 10.078, 24.791], [7.508, 3.711, 19.56], [8.11, 10.082, 24.791], [9.857, 5.157, 22.971], [6.357, 8.935, 24.363], [6.355, 10.411, 22.981], [1.108, 6.272, 23.254], [4.91, 9.923, 17.379], [4.736, 3.71, 20.756], [4.603, 10.082, 24.796], [6.171, 1.395, 18.909], [9.862, 7.684, 22.771], [2.857, 3.69, 24.372], [6.356, 3.693, 24.367], [8.104, 2.396, 24.743], [2.978, 2.439, 20.635], [9.855, 3.69, 24.369], [9.858, 10.411, 22.975], [10.254, 7.211, 18.65], [4.666, 10.382, 19.437], [6.239, 7.693, 20.668], [4.608, 2.394, 24.747], [6.68, 9.338, 19.59], [6.308, 0.745, 16.45], [1.107, 1.025, 23.269], [1.043, 0.032, 19.339], [1.117, 6.475, 21.104], [1.106, 7.636, 24.729], [10.021, 7.734, 20.61], [1.107, 4.834, 24.787], [6.919, 3.942, 17.651], [3.094, 6.702, 18.755], [2.97, 9.197, 18.985], [6.356, 5.158, 22.966], [8.109, 7.642, 24.725], [6.352, 2.437, 22.786], [2.858, 5.154, 22.973], [2.798, 7.827, 20.61], [8.107, 6.275, 23.252], [4.783, 2.434, 15.061], [4.608, 4.839, 24.787], [5.905, 6.526, 19.08], [2.856, 8.933, 24.361], [1.245, 1.426, 21.055], [8.267, 0.399, 19.241], [1.102, 2.391, 24.744], [4.468, 6.434, 21.154], [9.457, 9.516, 19.888], [8.024, 5.288, 16.897], [6.358, 7.687, 22.773], [1.194, 9.05, 20.775], [10.011, 1.402, 18.876], [2.48, 4.017, 19.51], [7.947, 1.282, 21.083], [8.155, 6.862, 21.013], [4.61, 7.641, 24.725], [5.109, 7.41, 16.103], [4.312, 5.197, 19.464], [2.856, 10.409, 22.978], [6.639, 10.276, 14.853], [4.659, 1.181, 21.1], [4.607, 6.273, 23.252], [3.789, 8.095, 17.346], [0.799, 5.917, 16.478], [4.955, 4.282, 17.778], [5.754, 4.569, 13.208], [9.826, 0.264, 15.052], [7.409, 7.768, 17.286], [7.974, 4.185, 12.469], [6.516, 10.393, 11.45], [10.144, 3.736, 20.297], [7.922, 10.463, 17.279], [2.939, 1.174, 19.069], [0.626, 9.646, 17.569], [2.468, 3.985, 16.629], [0.532, 7.724, 16.957], [9.299, 5.434, 14.662], [4.53, 3.082, 13.431], [9.706, 8.073, 15.706], [7.291, 2.496, 16.402], [4.867, 8.645, 13.879], [5.987, 2.434, 11.952]]}, "structure_after_r2SCAN": {"cell_angstrom": [10.5, 10.5, 30.0], "elements": "O O Si O Si O Si O O O O Si O Si O O Si O O O O O O Si O O O O Si O O O Si Si Si O O Si O O Si O Si O O Si Si O O Si O Si Si O Si Si O O O O O O O O O O O Si O O Si Si Hf O O Hf O Hf Hf O O O O O O Hf O Hf O O O O O Hf Hf O Hf Hf O O Hf Hf O O Hf Hf Hf O O Hf O Hf O O O O O O Hf Hf O O O Hf O Hf O O O O O O O O O O O O Hf O O O Hf Hf O O O Ra Ra O O Ra O O O Ra Ta Ra Ta O O Ra O", "tags": "1110001100010010101011111100111101111010010011000101000010111001101101012222221122122222112122221221112112112121112222121212112111211111211211211111111111111111111", "positions_angstrom": [[9.304, 4.81, 9.592], [3.706, 5.829, 9.852], [1.424, 7.108, 11.31], [10.055, 2.446, 9.0], [4.059, 4.326, 6.05], [10.076, 6.903, 7.842], [4.376, 7.068, 10.682], [7.866, 6.808, 12.351], [9.13, 8.247, 5.963], [6.52, 6.773, 7.805], [8.006, 0.011, 5.895], [5.334, 1.154, 11.517], [5.602, 4.932, 5.984], [1.937, 6.441, 5.742], [1.308, 7.258, 9.729], [5.473, 0.71, 6.632], [1.867, 4.499, 13.168], [7.048, 4.171, 8.037], [0.779, 4.093, 14.23], [9.766, 10.467, 7.748], [8.926, 0.327, 10.179], [5.322, 7.985, 9.694], [4.658, 0.93, 10.072], [3.357, 1.689, 9.475], [3.733, 3.25, 9.703], [2.636, 9.018, 16.002], [3.003, 5.303, 5.204], [2.064, 6.485, 7.367], [8.156, 0.196, 11.588], [6.762, 5.264, 10.424], [1.436, 4.417, 9.202], [3.298, 4.813, 13.884], [3.913, 1.186, 6.476], [8.74, 7.857, 11.458], [7.727, 4.32, 9.523], [4.244, 1.298, 12.689], [1.491, 5.708, 12.119], [9.46, 9.825, 6.258], [5.358, 6.71, 11.907], [7.665, 1.368, 8.089], [1.809, 9.397, 5.999], [8.058, 7.897, 9.938], [6.841, 5.403, 6.981], [6.835, 9.361, 8.008], [8.61, 9.296, 12.22], [0.056, 3.758, 9.771], [6.793, 7.977, 8.864], [0.389, 10.054, 5.474], [3.007, 0.001, 5.767], [7.689, 2.91, 11.879], [3.948, 2.685, 5.758], [3.066, 4.576, 9.058], [1.074, 7.456, 8.202], [0.328, 6.162, 5.437], [9.141, 1.09, 8.764], [9.542, 6.713, 6.315], [2.536, 3.182, 12.344], [3.537, 4.511, 7.53], [7.787, 2.871, 10.252], [8.435, 1.578, 12.43], [10.368, 7.587, 11.682], [3.166, 1.264, 7.922], [1.465, 8.93, 7.562], [0.301, 3.2, 11.276], [2.99, 7.741, 11.449], [2.218, 7.992, 5.237], [0.932, 1.005, 12.803], [6.704, 5.602, 12.069], [8.254, 5.712, 6.202], [2.038, 1.398, 10.358], [6.946, 0.243, 7.138], [1.404, 2.03, 11.744], [9.974, 10.223, 24.088], [2.971, 3.726, 22.52], [8.22, 6.13, 24.515], [8.223, 2.316, 23.0], [9.969, 3.728, 22.517], [4.722, 2.316, 23.003], [6.458, 3.729, 20.384], [4.676, 10.19, 20.684], [2.971, 8.974, 22.503], [1.223, 11.368, 24.52], [7.536, 4.949, 19.215], [8.226, 11.372, 24.521], [9.973, 6.446, 22.701], [6.473, 10.224, 24.092], [6.471, 11.7, 22.711], [1.224, 7.561, 22.983], [5.117, 10.953, 17.198], [4.822, 4.934, 20.469], [4.719, 11.371, 24.526], [6.284, 2.641, 18.622], [9.978, 8.974, 22.501], [2.973, 4.979, 24.101], [6.472, 4.982, 24.096], [8.22, 3.686, 24.472], [3.068, 3.611, 20.377], [9.971, 4.98, 24.099], [9.974, 11.7, 22.705], [10.354, 8.206, 18.452], [4.814, 11.585, 19.188], [6.312, 8.957, 20.388], [4.724, 3.684, 24.477], [6.833, 10.621, 19.422], [6.391, 1.632, 16.066], [1.223, 2.315, 22.999], [1.147, 1.152, 19.007], [1.231, 7.72, 20.878], [1.222, 8.925, 24.459], [10.128, 8.927, 20.331], [1.223, 6.124, 24.517], [6.842, 4.89, 17.305], [2.974, 7.874, 18.589], [3.166, 10.39, 18.768], [6.473, 6.447, 22.695], [8.225, 8.932, 24.454], [6.468, 3.726, 22.516], [2.974, 6.444, 22.703], [2.906, 9.071, 20.37], [8.223, 7.564, 22.981], [4.658, 2.759, 15.053], [4.724, 6.128, 24.517], [5.632, 8.09, 18.661], [2.972, 10.222, 24.091], [1.356, 2.632, 20.784], [8.394, 1.596, 18.936], [1.218, 3.681, 24.474], [4.595, 7.646, 20.883], [9.596, 10.699, 19.549], [7.93, 6.244, 16.568], [6.474, 8.977, 22.502], [1.287, 10.259, 20.505], [10.176, 2.542, 18.462], [2.527, 5.197, 19.3], [8.1, 2.576, 20.776], [8.225, 8.101, 20.721], [4.726, 8.931, 24.454], [5.361, 8.392, 15.918], [4.268, 6.395, 19.211], [2.972, 11.699, 22.707], [6.659, 11.044, 14.563], [4.776, 2.413, 20.832], [4.723, 7.563, 22.982], [4.171, 9.075, 17.266], [1.083, 6.653, 16.41], [4.935, 5.475, 17.545], [5.768, 4.728, 13.164], [10.108, 1.113, 15.13], [7.738, 8.814, 17.013], [8.011, 4.349, 12.454], [6.524, 10.561, 11.492], [10.185, 4.967, 20.033], [8.069, 11.555, 17.014], [3.067, 2.406, 18.74], [0.864, 10.585, 17.352], [2.568, 4.422, 16.641], [0.914, 8.476, 16.824], [9.559, 6.107, 14.637], [4.507, 3.324, 13.372], [10.128, 8.807, 15.547], [7.184, 3.498, 15.968], [4.617, 9.15, 13.753], [6.036, 2.608, 11.934]]}, "run_times": ["melt and quench of 2 cells with the learned potential PET-MAD, 64 runs (163 atoms): 2,093 to 5,482 s each on 4 vCPUs (AMD EPYC, Intel Xeon).", "r²SCAN relaxation, 128 runs (163 atoms): 359 to 2,235 s each on 16 vCPUs (AMD EPYC, Intel Xeon).", "HSE06 single point, 4 runs (163 atoms): 521 to 1,198 s each on 16 vCPUs (AMD EPYC, Intel Xeon)."]}